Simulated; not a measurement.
{"formula": "Ag8TiS6", "space_group": "Pna2_1", "property": "surface energy and band edges", "of": {"face": "(1 0 1)", "terminations": ["Ag, with Ag at 0.27 Å, Ag at 0.38 Å and S at 0.52 Å beneath it as cut", "Ag, with S at 0.33 Å beneath it as cut"]}, "method": {"name": "r²SCAN on a slab", "program": "dft"}, "notes": ["The cut parts a slightly buckled plane of atoms, and a face that ends in the whole plane can have very different values.", "The slab's two sides differ, so its energy and stress are their means, and any pair of numbers is in the order of the terminations.", "The slab is bare and stoichiometric. A learned potential (PET-OMat) chose its cut.", "The remaining notes are on the crystal's structure and ground state.", "r²SCAN puts Cu's and Ag's filled d levels too high, so such a compound's gap is typically 0.6 to 1.1 eV too narrow, and can close."], "caution": "Some of these results are doubtful; see the notes after them.", "structure": {"cell": {"a": 15.195, "b": 7.483, "c": 10.641}, "sites": [["Ag", "4a", 0.0153, 0.0061, 0], ["Ag", "4a", 0.0464, 0.2232, 0.2279], ["Ag", "4a", 0.0847, 0.6079, 0.5602], ["Ag", "4a", 0.0895, 0.5673, 0.9076], ["Ag", "4a", 0.1268, 0.2295, 0.7587], ["Ag", "4a", 0.2281, 1.0107, 0.9452], ["Ag", "4a", 0.2282, 0.8816, 0.5591], ["Ag", "4a", 0.2377, 0.5537, 0.7284], ["Ti", "4a", 0.1251, 0.7412, 0.2327], ["S", "4a", 0.0024, 0.7176, 0.1099], ["S", "4a", 0.1272, -0.0155, 0.3631], ["S", "4a", 0.1241, 0.8027, 0.7478], ["S", "4a", 0.1192, 0.2623, -0.0038], ["S", "4a", 0.121, 0.4856, 0.347], ["S", "4a", 0.2448, 0.7399, 0.1023]], "relaxed_in": "r²SCAN", "starting_structure": "a measured one from the Crystallography Open Database", "slab": {"atoms": 180, "thickness_A": 26.1, "surface_cell": {"a": 7.48, "b": 18.55, "gamma": 90.0}}}, "values": {"mean_surface_energy_J_per_m2": null, "ionisation_energy_eV": null, "electron_affinity_eV": null}, "ground_state": {"method": "r²SCAN", "program": "dft", "energy_above_hull_meV_per_atom": 4, "magnetic_order": "none"}, "notes_on_the_results": {"notes": ["As cut, the slab has an electric field inside, from a polar cut or from charge that passes between its sides, and it wasn't relaxed. Another termination of this face needn't have one. Such a field tilts a slab's levels, and makes its energy depend on its thickness. So its figures are unreliable, and none is given as a value.", "The cut breaks 10.8 Ag–S (2.50 to 2.70 Å) and 0.7 Ti–S (2.28 Å) bonds per nm², besides 7.9 Ag–Ag (2.95 to 3.22 Å) and 1.4 Ag–S (3.29 to 3.40 Å) contacts, for the two new faces together.", "The remaining notes are on the crystal's structure and ground state.", "The crystal's relaxation moved far from the starting structure."], "on_the_method": {"known_error": "None applies, since it gives no value."}}, "run_times": {"this_property": ["The learned potential PET-OMat, first guess at the structure, which DFT may not use (60 atoms): 23 s on 4 vCPUs (AMD EPYC).", "The learned potential PET-OMat, screening and relaxations of candidate slabs, 5 runs: from 3.3 min (at most 128 atoms, 1 face) to 16 min (at most 128 atoms, 9 faces) on 16 vCPUs, summing to 37 min.", "r²SCAN relaxation in a fixed cell, 4 runs (cell with vacuum): from 2.3 min (60 atoms, 9 k-points, 10 steps) to 5.9 min (120 atoms, 6 k-points, 9 steps) on 16 vCPUs, summing to 14 min.", "r²SCAN single point, 15 runs: from 45 s (60 atoms, 30 k-points) to 15 min (120 atoms, 32 k-points, cell with vacuum) on 16 vCPUs, summing to 63 min.", "r²SCAN single point (180 atoms, 24 k-points, cell with vacuum): 26 min on 32 vCPUs (Intel Xeon).", "r²SCAN single point with band energies, 2 runs (60 atoms, bands at 1 k-point): 17 s (12 k-points) and 30 s (16 k-points) on 16 vCPUs (AMD EPYC).", "HSE06 single point with band energies (60 atoms, 4 k-points, bands at 1 k-point): 70 s on 32 vCPUs (AMD EPYC).", "Together these used 45 vCPU-hours.", "These runs were for 7 cuts of its faces together."]}}